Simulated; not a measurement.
{"material": "amorphous Be₀.₉Si₀.₁O₁.₁ on monolayer WS₂", "family": "amorphous insulators on monolayer channels", "design": {"channel": "WS2", "host": "Be", "guest": "Si", "share": 0.1, "nitrogen": 0}, "what": "one periodic stack of amorphous Be₀.₉Si₀.₁O₁.₁ and monolayer WS₂, with two interfaces", "formula": "Be68W12H8O88S24Si8", "method": "A stack is periodic, with one perfect trigonal prismatic sheet of 12 formula units between the two faces of a film of the insulator. The film was melted and quenched alone by the learned potential PET-MAD, with every mass set to 25 u, and four hydrogens on each face, which extra anions balance (two H₂O in an oxide). Restraints kept it within 21 Å, the anions apart, and each hydrogen on an anion near its face. That potential, with D3's dispersion, laid the sheet on the film and set the stack's height. Then r²SCAN+rVV10 relaxed its atoms for up to about eight steps at Γ, and r²SCAN at one other k-point lined up the sheet and the film's middle by the potentials at their atoms. The insulator's edges are medians over 6 cells of the glass alone, which PET-MAD quenched and r²SCAN relaxed. They are from PBE0 with 1/ε∞ of exact exchange, in one snapshot of PET-MAD's zero-point and 300 K vibrations. The sheet is cut from the 2H crystal, as r²SCAN+rVV10 relaxes that. Its edges are the free sheet's in HSE06, each moved as spin–orbit coupling moves r²SCAN's. The code is our DFT code, but for the crystal, the spin–orbit shifts and the glass's ε∞, which are VASP's.", "check_against_measurements": {"summary": "This method failed its check, against 20 barriers for holes by photoemission on MoS₂ and WS₂ of one or more layers. A change of insulator was 1.31 eV off (root mean square), where 0.5 was allowed and predicting no change gives 1.28. The values were 1.0 eV off, and the worst, one each of TiO₂ and ZnO, 2.5 eV. Three changes of channel on silica were 0.95 eV off, against 0.57. Six conduction edges by internal photoemission were from 0.4 eV too low to 1.4 eV too high. These figures are from before hydrogen was tethered to the anions in the melt. The channel's gap, which the barrier for electrons subtracts, is unchecked, as are the density, the permittivity and the bonds.", "properties": {}}, "caveats": ["The barriers rest on the dipoles of the film's faces, which the potential and the assumed amount of hydrogen set, and the standard errors leave that out. The potential feels no long-range field, and nothing keeps a film unpolarised. So a stack's barriers are for the film's middle, between faces whose own can differ by 2 eV. An insulator that is grown on a sheet may meet it quite differently, and its screening of the sheet's gap isn't included.", "A stack has a gap if r²SCAN gives it over 0.3 eV at its one k-point. The others are averaged in, and the mean is unsound if they are the majority.", "By our own rule, a cell is partly crystallised if its cations' strongest Bragg peak is over half a perfect crystal's. Glassy ones have 0.15 to 0.4 of it, and some lie between.", "The hybrid's gaps of these glasses can miss those of real films by about 2 eV either way. Silica's is 9.9 eV against a measured 8.9 (Afanas'ev and Stesmans, 2000).", "The quick quench leaves defects in some films, such as molecules of water, or silicon with under four anions."], "this_stack": {"electron_barrier_ev": 3.311, "hole_barrier_ev": 3.082, "r2scan_gap_at_one_k_point_ev": 2.38}, "mean_of_all_stacks": {"electron_barrier_ev": 3.267, "hole_barrier_ev": 3.126, "percent_with_a_gap": 100.0}, "partly_crystallised": false, "strongest_bragg_peak_of_the_cations": 0.213, "closest_pair_across_without_hydrogen": {"atoms": "S–O", "angstrom": 2.85}, "hydrogens_on_no_anion": 0, "oxygens_with_two_or_more_hydrogens": 1, "silicons_with_under_four_anions": 0, "quench_ps": 15.3, "structure_from_learned_potential": {"lattice_angstrom": [[10.97, 0.0, 0.0], [-5.485, 9.5, 0.0], [0.0, 0.0, 24.711]], "sites_fractional": [["W", 0.1744, 0.6817, 0.0655], ["S", 0.8388, 0.3455, 0.0036], ["S", 0.8403, 0.3471, 0.1298], ["W", 0.3393, 0.0127, 0.0665], ["S", 0.0054, 0.6799, 0.0028], ["S", 0.0077, 0.6813, 0.1283], ["W", 0.1734, 0.1807, 0.0667], ["S", 0.8394, 0.8483, 0.0034], ["S", 0.8405, 0.8475, 0.1297], ["W", 0.3411, 0.5136, 0.0664], ["S", 0.0064, 0.1803, 0.0043], ["S", 0.0073, 0.1815, 0.1304], ["W", 0.5054, 0.8467, 0.0675], ["S", 0.1732, 0.5125, 0.0029], ["S", 0.1745, 0.5155, 0.1282], ["W", 0.5057, 0.346, 0.0672], ["S", 0.1738, 0.0144, 0.0033], ["S", 0.1724, 0.0134, 0.1296], ["W", 0.6733, 0.6814, 0.067], ["S", 0.3402, 0.3459, 0.0033], ["S", 0.3395, 0.347, 0.1301], ["W", 0.8401, 0.0144, 0.0673], ["S", 0.5075, 0.682, 0.0039], ["S", 0.5065, 0.6799, 0.1304], ["W", 0.6724, 0.18, 0.0674], ["S", 0.3415, 0.8482, 0.0029], ["S", 0.338, 0.8464, 0.13], ["W", 0.84, 0.5129, 0.0667], ["S", 0.507, 0.1805, 0.0037], ["S", 0.5046, 0.1788, 0.1299], ["W", 0.0065, 0.8476, 0.0658], ["S", 0.6728, 0.5135, 0.0044], ["S", 0.6742, 0.5143, 0.1301], ["W", 0.0063, 0.3466, 0.0667], ["S", 0.6724, 0.0134, 0.005], ["S", 0.6735, 0.0142, 0.1308], ["O", 0.6642, 0.2645, 0.5354], ["O", 0.5025, 0.6724, 0.692], ["Be", 0.3532, 0.988, 0.4464], ["O", 0.4947, 0.0398, 0.4752], ["O", 0.8341, 0.4775, 0.7353], ["Be", 0.4987, 0.2804, 0.8439], ["Be", 0.5402, 0.1139, 0.53], ["Be", 0.845, 0.3471, 0.4506], ["O", 0.7824, 0.1433, 0.5893], ["Be", 0.8477, 0.1715, 0.7943], ["Be", 0.6689, 0.5015, 0.6624], ["O", 0.6558, 0.9507, 0.5164], ["O", 0.542, 0.6042, 0.8862], ["Be", 0.7985, 0.9723, 0.5034], ["Be", 0.0756, 0.143, 0.7776], ["Be", 0.104, 0.2667, 0.3828], ["O", 0.8862, 0.5282, 0.2382], ["Be", 0.6679, 0.295, 0.3726], ["O", 0.7154, 0.0156, 0.8092], ["Be", 0.8156, 0.6303, 0.5778], ["O", 0.9463, 0.0798, 0.5312], ["O", 0.5469, 0.0295, 0.8875], ["Be", 0.4865, 0.6876, 0.8582], ["O", 0.9451, 0.4137, 0.6679], ["O", 0.7282, 0.5896, 0.282], ["Be", 0.4357, 0.6484, 0.4524], ["O", 0.993, 0.8081, 0.2407], ["O", 0.6648, 0.5129, 0.5413], ["Be", 0.5218, 0.4357, 0.5792], ["O", 0.1013, 0.1174, 0.8996], ["Be", 0.7133, 0.4138, 0.5155], ["O", 0.908, 0.2935, 0.4959], ["Be", 0.6396, 0.9969, 0.578], ["Be", 0.8466, 0.795, 0.7971], ["Be", 0.675, 0.1026, 0.7135], ["O", 0.0186, 0.0995, 0.7209], ["O", 0.9097, 0.9114, 0.8397], ["O", 0.06, 0.4805, 0.5751], ["Be", 0.2637, 0.2441, 0.3105], ["O", 0.9657, 0.68, 0.5413], ["O", 0.2526, 0.2858, 0.372], ["O", 0.8089, 0.287, 0.2879], ["O", 0.402, 0.2233, 0.724], ["O", 0.6787, 0.5777, 0.7148], ["O", 0.6018, 0.857, 0.6143], ["Be", 0.5616, 0.5506, 0.5089], ["O", 0.5793, 0.6497, 0.4631], ["O", 0.0743, 0.9776, 0.4747], ["Be", 0.9237, 0.7585, 0.3757], ["Be", 0.2653, 0.5969, 0.3695], ["Si", 0.9533, 0.058, 0.8679], ["Si", 0.7014, 0.0742, 0.8681], ["O", 0.8243, 0.4673, 0.4718], ["Be", 0.8973, 0.9496, 0.7004], ["O", 0.607, 0.9395, 0.7156], ["O", 0.9894, 0.7224, 0.4292], ["O", 0.9657, 0.854, 0.6755], ["O", 0.2709, 0.1066, 0.308], ["O", 0.9863, 0.175, 0.8175], ["Be", 0.9402, 0.8853, 0.6164], ["Be", 0.0778, 0.441, 0.514], ["O", 0.1533, 0.3525, 0.5066], ["Be", 0.2697, 0.3306, 0.5309], ["O", 0.0472, 0.2583, 0.629], ["Be", 0.3585, 0.3129, 0.7658], ["O", 0.5567, 0.1758, 0.3326], ["Be", 0.1046, 0.6359, 0.5536], ["Be", 0.3671, 0.6901, 0.7938], ["Be", 0.653, 0.2392, 0.2838], ["O", 0.9503, 0.7467, 0.7673], ["O", 0.2366, 0.1808, 0.5464], ["O", 0.2316, 0.1822, 0.6538], ["O", 0.7531, 0.7001, 0.3773], ["Si", 0.6547, 0.5522, 0.342], ["Be", 0.5219, 0.1977, 0.7428], ["Si", 0.5129, 0.8183, 0.6712], ["O", 0.3219, 0.3954, 0.7215], ["Be", 0.6433, 0.6911, 0.7199], ["Be", 0.2249, 0.6725, 0.6909], ["Be", 0.1459, 0.4006, 0.2907], ["O", 0.8148, 0.2113, 0.739], ["Be", 0.236, 0.0212, 0.7866], ["O", 0.3821, 0.1694, 0.8817], ["Be", 0.0075, 0.2223, 0.4923], ["O", 0.4707, 0.3969, 0.8121], ["O", 0.3314, 0.0402, 0.6335], ["Be", 0.961, 0.6092, 0.4817], ["O", 0.2038, 0.7838, 0.5798], ["O", 0.4897, 0.5144, 0.3354], ["O", 0.8005, 0.2908, 0.393], ["O", 0.8098, 0.5479, 0.6316], ["O", 0.2947, 0.9515, 0.826], ["O", 0.3359, 0.5415, 0.4115], ["O", 0.0116, 0.1607, 0.4286], ["Si", 0.071, 0.4183, 0.6333], ["O", 0.8156, 0.9009, 0.4479], ["Be", 0.0902, 0.8178, 0.5665], ["O", 0.7984, 0.7655, 0.5868], ["O", 0.1065, 0.5919, 0.4902], ["O", 0.3294, 0.6606, 0.8569], ["Be", 0.9157, 0.657, 0.2765], ["O", 0.216, 0.1519, 0.8011], ["O", 0.1972, 0.9561, 0.7293], ["Be", 0.3268, 0.5394, 0.7084], ["Be", 0.2329, 0.1002, 0.6003], ["O", 0.0222, 0.948, 0.3736], ["O", 0.2644, 0.3493, 0.2704], ["O", 0.795, 0.2449, 0.8483], ["O", 0.539, 0.1903, 0.8046], ["Be", 0.3808, 0.3257, 0.6778], ["Be", 0.6549, 0.8848, 0.7714], ["O", 0.5769, 0.1536, 0.6911], ["O", 0.9836, 0.6959, 0.333], ["O", 0.5064, 0.0233, 0.5847], ["Be", 0.4947, 0.1019, 0.6378], ["O", 0.6157, 0.3203, 0.2397], ["Be", 0.7101, 0.7444, 0.4308], ["O", 0.0807, 0.6888, 0.6885], ["Be", 0.516, 0.9093, 0.4853], ["Be", 0.884, 0.2882, 0.3427], ["O", 0.8702, 0.9832, 0.6348], ["O", 0.2323, 0.8591, 0.4725], ["Be", 0.0856, 0.0529, 0.5329], ["O", 0.7342, 0.6283, 0.8128], ["Be", 0.861, 0.3597, 0.7213], ["Be", 0.7946, 0.2436, 0.5444], ["O", 0.5151, 0.4022, 0.638], ["O", 0.7656, 0.8407, 0.7431], ["O", 0.0812, 0.9502, 0.5814], ["Be", 0.4422, 0.0694, 0.8555], ["Be", 0.9137, 0.5421, 0.6752], ["Be", 0.0685, 0.6848, 0.3801], ["O", 0.2783, 0.6363, 0.7453], ["O", 0.4036, 0.761, 0.4693], ["O", 0.424, 0.4511, 0.5382], ["O", 0.5275, 0.7549, 0.8015], ["O", 0.0368, 0.3155, 0.3407], ["O", 0.1962, 0.6758, 0.3922], ["Be", 0.1031, 0.1911, 0.6728], ["Be", 0.3321, 0.8922, 0.6117], ["O", 0.2745, 0.5551, 0.3108], ["O", 0.6337, 0.4138, 0.8795], ["Si", 0.5967, 0.5272, 0.8468], ["O", 0.3152, 0.0355, 0.3931], ["Si", 0.0511, 0.8075, 0.7153], ["O", 0.3639, 0.8122, 0.6608], ["Be", 0.9158, 0.4091, 0.2514], ["O", 0.8212, 0.0567, 0.9029], ["Be", 0.9098, 0.1226, 0.6001], ["Be", 0.7382, 0.8502, 0.6097], ["O", 0.6533, 0.4252, 0.3729], ["Be", 0.2839, 0.0889, 0.688], ["Si", 0.9813, 0.0008, 0.4294], ["Be", 0.0984, 0.8535, 0.4612], ["Be", 0.3666, 0.4949, 0.2943], ["Be", 0.7938, 0.5862, 0.757], ["Be", 0.2357, 0.1496, 0.869], ["O", 0.2202, 0.5305, 0.6592], ["Be", 0.2404, 0.7199, 0.4573], ["Be", 0.7299, 0.4807, 0.2421], ["Be", 0.1902, 0.0261, 0.3607], ["Be", 0.4001, 0.1122, 0.3421], ["Be", 0.3657, 0.4404, 0.3815], ["O", 0.0555, 0.4127, 0.2421], ["H", 0.0149, 0.7978, 0.2033], ["H", 0.5182, 0.2915, 0.2346], ["H", 0.0746, 0.8884, 0.2562], ["H", 0.1152, 0.4742, 0.2139], ["H", 0.634, 0.4133, 0.9185], ["H", 0.2589, 0.852, 0.8252], ["H", 0.7273, 0.2677, 0.8318], ["H", 0.2489, 0.5815, 0.8725]]}, "structure_after_r2scan": {"lattice_angstrom": [[10.97, 0.0, 0.0], [-5.485, 9.5, 0.0], [0.0, 0.0, 24.711]], "sites_fractional": [["W", 0.185, 0.6997, 0.0648], ["S", 0.8499, 0.364, 0.0024], ["S", 0.851, 0.3645, 0.1295], ["W", 0.3499, 0.0308, 0.0652], ["S", 0.0165, 0.698, 0.0016], ["S", 0.0187, 0.6994, 0.128], ["W", 0.184, 0.1986, 0.0655], ["S", 0.85, 0.8663, 0.002], ["S", 0.851, 0.8656, 0.1292], ["W", 0.352, 0.5316, 0.0653], ["S", 0.0169, 0.1987, 0.0027], ["S", 0.0183, 0.199, 0.1297], ["W", 0.5165, 0.8649, 0.0666], ["S", 0.1842, 0.5311, 0.0019], ["S", 0.186, 0.5335, 0.1279], ["W", 0.5165, 0.3642, 0.0658], ["S", 0.1844, 0.032, 0.0019], ["S", 0.1837, 0.0315, 0.129], ["W", 0.6841, 0.6995, 0.066], ["S", 0.3508, 0.3644, 0.0016], ["S", 0.3506, 0.3649, 0.1292], ["W", 0.851, 0.0325, 0.0663], ["S", 0.5181, 0.7004, 0.0025], ["S", 0.517, 0.6976, 0.1297], ["W", 0.6835, 0.1983, 0.0665], ["S", 0.3519, 0.8654, 0.0015], ["S", 0.3492, 0.8649, 0.1293], ["W", 0.8509, 0.5312, 0.066], ["S", 0.5181, 0.1982, 0.0022], ["S", 0.5144, 0.1959, 0.1288], ["W", 0.0171, 0.8657, 0.065], ["S", 0.6844, 0.5323, 0.0031], ["S", 0.6841, 0.5317, 0.1296], ["W", 0.0171, 0.3646, 0.0659], ["S", 0.6828, 0.0316, 0.0041], ["S", 0.6838, 0.0317, 0.1303], ["O", 0.6623, 0.2614, 0.5358], ["O", 0.4996, 0.6673, 0.6916], ["Be", 0.3516, 0.9855, 0.446], ["O", 0.4923, 0.0369, 0.4753], ["O", 0.8293, 0.4702, 0.7353], ["Be", 0.4949, 0.2724, 0.8443], ["Be", 0.5379, 0.1108, 0.5302], ["Be", 0.8412, 0.3418, 0.4508], ["O", 0.7801, 0.1391, 0.5897], ["Be", 0.8445, 0.164, 0.795], ["Be", 0.6654, 0.4942, 0.6626], ["O", 0.6535, 0.9473, 0.5164], ["O", 0.5407, 0.5985, 0.8869], ["Be", 0.796, 0.9677, 0.5034], ["Be", 0.073, 0.1357, 0.7785], ["Be", 0.1018, 0.266, 0.383], ["O", 0.8871, 0.5345, 0.2376], ["Be", 0.6664, 0.2909, 0.3718], ["O", 0.7109, 0.0079, 0.8098], ["Be", 0.8127, 0.6262, 0.5785], ["O", 0.9444, 0.0755, 0.5305], ["O", 0.5428, 0.0213, 0.8883], ["Be", 0.4842, 0.6802, 0.8581], ["O", 0.9437, 0.4082, 0.6687], ["O", 0.7267, 0.5919, 0.282], ["Be", 0.4327, 0.644, 0.4525], ["O", 0.99, 0.8156, 0.2428], ["O", 0.661, 0.5082, 0.5411], ["Be", 0.518, 0.4307, 0.579], ["O", 0.0974, 0.1095, 0.9004], ["Be", 0.7108, 0.4103, 0.5154], ["O", 0.9041, 0.2885, 0.4961], ["Be", 0.6372, 0.9928, 0.5783], ["Be", 0.8441, 0.7878, 0.7978], ["Be", 0.6718, 0.0966, 0.7143], ["O", 0.0167, 0.0934, 0.7216], ["O", 0.9043, 0.9023, 0.841], ["O", 0.0552, 0.4747, 0.5754], ["Be", 0.2611, 0.2424, 0.3101], ["O", 0.9626, 0.6756, 0.5414], ["O", 0.249, 0.2815, 0.372], ["O", 0.8108, 0.2944, 0.2883], ["O", 0.3998, 0.2184, 0.7241], ["O", 0.6734, 0.5705, 0.7148], ["O", 0.5997, 0.8537, 0.6147], ["Be", 0.5585, 0.5474, 0.5092], ["O", 0.5768, 0.6457, 0.4628], ["O", 0.074, 0.9765, 0.4741], ["Be", 0.9215, 0.7555, 0.3759], ["Be", 0.265, 0.5953, 0.3695], ["Si", 0.9494, 0.0497, 0.8688], ["Si", 0.6973, 0.0662, 0.8687], ["O", 0.8215, 0.4631, 0.4715], ["Be", 0.8947, 0.9433, 0.7015], ["O", 0.6035, 0.9335, 0.7162], ["O", 0.9872, 0.7193, 0.4295], ["O", 0.964, 0.8484, 0.6751], ["O", 0.2699, 0.106, 0.3076], ["O", 0.9826, 0.1666, 0.8182], ["Be", 0.9379, 0.8816, 0.6165], ["Be", 0.0752, 0.4368, 0.5143], ["O", 0.1502, 0.3482, 0.5062], ["Be", 0.2668, 0.3271, 0.531], ["O", 0.045, 0.2536, 0.6296], ["Be", 0.3588, 0.3105, 0.7656], ["O", 0.556, 0.1732, 0.3312], ["Be", 0.1005, 0.6306, 0.5538], ["Be", 0.3646, 0.6823, 0.7938], ["Be", 0.6534, 0.2421, 0.2829], ["O", 0.9473, 0.7408, 0.767], ["O", 0.2355, 0.1775, 0.5465], ["O", 0.2282, 0.1761, 0.654], ["O", 0.7517, 0.6975, 0.3777], ["Si", 0.6538, 0.5506, 0.342], ["Be", 0.5202, 0.1932, 0.743], ["Si", 0.5099, 0.8135, 0.6715], ["O", 0.3192, 0.3903, 0.7215], ["Be", 0.6385, 0.6843, 0.7208], ["Be", 0.2218, 0.6673, 0.6914], ["Be", 0.1474, 0.4051, 0.2909], ["O", 0.8119, 0.2049, 0.7398], ["Be", 0.2331, 0.013, 0.7872], ["O", 0.3788, 0.1624, 0.8824], ["Be", 0.0037, 0.2178, 0.4924], ["O", 0.4673, 0.3904, 0.8128], ["O", 0.3293, 0.0354, 0.6336], ["Be", 0.958, 0.6049, 0.4817], ["O", 0.2013, 0.7787, 0.5795], ["O", 0.488, 0.511, 0.3363], ["O", 0.7973, 0.2847, 0.3932], ["O", 0.8068, 0.5423, 0.6318], ["O", 0.2903, 0.9432, 0.8271], ["O", 0.3324, 0.5368, 0.4117], ["O", 0.0076, 0.1575, 0.4278], ["Si", 0.069, 0.4137, 0.6335], ["O", 0.8142, 0.897, 0.448], ["Be", 0.0876, 0.8134, 0.5668], ["O", 0.795, 0.7611, 0.5869], ["O", 0.1038, 0.5874, 0.4902], ["O", 0.3288, 0.6568, 0.857], ["Be", 0.915, 0.6613, 0.2766], ["O", 0.2112, 0.1417, 0.8022], ["O", 0.1951, 0.9502, 0.7294], ["Be", 0.3245, 0.5341, 0.7079], ["Be", 0.2311, 0.0958, 0.6003], ["O", 0.0213, 0.9459, 0.3735], ["O", 0.2632, 0.35, 0.271], ["O", 0.7912, 0.2372, 0.8494], ["O", 0.5356, 0.1833, 0.8047], ["Be", 0.378, 0.32, 0.6777], ["Be", 0.6521, 0.8778, 0.7717], ["O", 0.5759, 0.1493, 0.691], ["O", 0.9816, 0.6932, 0.3332], ["O", 0.5044, 0.0192, 0.5844], ["Be", 0.4933, 0.0982, 0.6377], ["O", 0.6167, 0.3249, 0.2396], ["Be", 0.7085, 0.7414, 0.431], ["O", 0.0778, 0.6826, 0.6885], ["Be", 0.514, 0.9063, 0.4856], ["Be", 0.8845, 0.291, 0.3427], ["O", 0.8679, 0.9788, 0.6352], ["O", 0.2303, 0.8564, 0.4718], ["Be", 0.0839, 0.0496, 0.5326], ["O", 0.7314, 0.6205, 0.813], ["Be", 0.8571, 0.3529, 0.7217], ["Be", 0.7928, 0.2401, 0.5451], ["O", 0.5117, 0.3952, 0.6376], ["O", 0.7631, 0.8347, 0.7431], ["O", 0.0786, 0.946, 0.5811], ["Be", 0.4378, 0.0608, 0.8564], ["Be", 0.9104, 0.5359, 0.6757], ["Be", 0.066, 0.6814, 0.3803], ["O", 0.2756, 0.6301, 0.7453], ["O", 0.4017, 0.758, 0.469], ["O", 0.4205, 0.449, 0.5386], ["O", 0.5255, 0.7441, 0.8006], ["O", 0.0382, 0.3202, 0.3412], ["O", 0.194, 0.6725, 0.3921], ["Be", 0.1005, 0.1858, 0.6735], ["Be", 0.3288, 0.8868, 0.6121], ["O", 0.2782, 0.5588, 0.3106], ["O", 0.6305, 0.4064, 0.8799], ["Si", 0.5942, 0.5204, 0.8474], ["O", 0.3151, 0.0339, 0.3925], ["Si", 0.0487, 0.8018, 0.7152], ["O", 0.3611, 0.8076, 0.661], ["Be", 0.9174, 0.4161, 0.2514], ["O", 0.8168, 0.0482, 0.9033], ["Be", 0.9067, 0.119, 0.6019], ["Be", 0.735, 0.8453, 0.6105], ["O", 0.6545, 0.4228, 0.3714], ["Be", 0.2814, 0.0831, 0.6884], ["Si", 0.9792, 0.9984, 0.4291], ["Be", 0.0964, 0.851, 0.461], ["Be", 0.3678, 0.4956, 0.2945], ["Be", 0.7896, 0.579, 0.7569], ["Be", 0.2319, 0.1415, 0.8695], ["O", 0.2189, 0.5259, 0.6585], ["Be", 0.238, 0.7166, 0.4572], ["Be", 0.7304, 0.4846, 0.2419], ["Be", 0.1899, 0.0265, 0.3608], ["Be", 0.399, 0.1094, 0.3407], ["Be", 0.3642, 0.4359, 0.3822], ["O", 0.0587, 0.4223, 0.2428], ["H", 0.0114, 0.8082, 0.205], ["H", 0.5189, 0.2957, 0.2341], ["H", 0.0714, 0.8966, 0.2583], ["H", 0.1202, 0.4897, 0.2163], ["H", 0.6286, 0.4031, 0.9188], ["H", 0.2595, 0.8446, 0.8254], ["H", 0.7242, 0.261, 0.833], ["H", 0.2465, 0.5805, 0.8732]]}, "definitions": "The barrier for holes is the channel's valence edge less the insulator's, and that for electrons is the insulator's conduction edge less the channel's. By our own rule, the glass's valence edge passes over one filled level for every 20 anions, which in oxides usually puts it 0.2 to 0.7 eV under the highest, and with nitrogen can put it further. Its conduction edge passes over up to as many empty levels that are spread over fewer than ten atoms.", "run_times": ["r²SCAN and HSE06 on the channel in our DFT code, 2 runs (3 to 12 atoms): 22 to 28 s each on 16 vCPUs (AMD EPYC, Intel Xeon).", "melt, quench and vibrations of the glass with PET-MAD, 6 runs (145 atoms): 2,583 to 5,007 s each on 4 vCPUs (AMD EPYC).", "r²SCAN relaxation of the glass in our DFT code, 6 runs (145 atoms): 66 to 202 s each on 16 vCPUs (AMD EPYC).", "levels of the glass in our DFT code, once with HSE06 and twice with dielectric-dependent PBE0, 6 runs (145 atoms): 202 to 421 s each on 16 vCPUs (AMD EPYC, Intel Xeon).", "melt and quench of the film with PET-MAD, 16 runs (172 atoms): 2,074 to 4,682 s each on 4 vCPUs (AMD EPYC).", "relaxation of the sheet on the film with PET-MAD and D3, 16 runs (208 atoms): 339 to 946 s each on 4 vCPUs (AMD EPYC).", "r²SCAN+rVV10 relaxation of the stack in our DFT code, 16 runs (208 atoms): 47 to 109 s each on 16 vCPUs (AMD EPYC, Intel Xeon)."]}